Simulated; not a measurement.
{"formula": "LiSbF6", "space_group": "R-3", "property": "point defect", "of": {"defect": "W on Sb's site"}, "method": {"name": "HSE06 supercell at one k-point, with the atoms held where r²SCAN left them after a search in PBEsol, and corrected for its size", "program": "VASP 6.6.1, with our DFT code for the band gap and the permittivities, and pydefect 0.10.1 for the correction"}, "notes": ["Charges from +1 to −3 were calculated, in a supercell of 64 atoms whose images lie 10.2 Å apart. There, at one mean-value k-point, away from Γ, VASP relaxed 17 defect structures with PBEsol, and then, with r²SCAN, the best at each charge that the defect held. A relaxation stops, often at its first step in the second functional, once it is predicted to gain under 4 meV more in the first or 8 meV in the second, and that gain is counted. One that runs out of steps may have up to 50 meV left. The size correction (after Kumagai and Oba) uses a static permittivity of 4.7 to 5.2 by axis.", "Where W has a partly filled d or f shell, its levels are less sure, since its structures and spins come from semilocal functionals, and a hybrid too can misplace such a shell.", "Each charge's spin was chosen at a k-point that splits degenerate levels, and in PBEsol unless another came close there, so a higher one may be the true one. Only the nearest neighbours are listed, so longer bonds may be left out.", "Spin–orbit coupling is left out, though it is strong in the 5d shell of W, so any level or spin that involves that shell is less sure.", "The remaining notes are on the crystal's structure and ground state.", "The gap of a halide in r²SCAN is typically 25 to 35% too narrow, by our tests."], "caution": "Some of these results are doubtful; see the notes after them.", "structure": {"cell": {"a": 5.09, "c": 13.609}, "sites": [["Li", "3a", 0, 0, 0], ["Sb", "3b", 0, 0, 0.5], ["F", "18f", 0.0113, 0.3856, 0.2471]], "relaxed_in": "r²SCAN", "starting_structure": "a calculated one from the Materials Project"}, "values": {"host_band_gap_eV": 7.76, "stable_charges": null, "transition_levels": [{"charges": "+1/0", "above_valence_band_eV": 4.91, "below_conduction_band_eV": 2.86}, {"charges": "0/-2", "above_valence_band_eV": null, "below_conduction_band_eV": null}]}, "ground_state": {"method": "r²SCAN", "program": "our DFT code", "energy_above_hull_meV_per_atom": 0, "magnetic_order": "none"}, "notes_on_the_results": {"notes": ["VASP then ran HSE06 on four of the defect's structures and on the perfect cell, with the atoms held. Those are the states that were stable in r²SCAN or might become so, with any other spin that lay lowest in PBEsol but that neither of the two could hold, and the hybrid hasn't tested any other charge. The valence-band top is the perfect cell's highest level, moved by r²SCAN's step from its k-point to the true top, and the gap of 7.8 eV is HSE06's by our DFT code. These values leave out spin–orbit coupling, which hardly changes the ground state's gap.", "The study in r²SCAN has these doubts. At a charge of −2, but for the move of the conduction-band bottom to HSE06's, electrons are bound hardly more deeply than in the perfect crystal, if at all, and may lie on the host. So that charge isn't counted. Whether a charge more negative than 0 is stable isn't known, since that turns on an energy that this method can't give. The hybrid ran only on its structures, so a level beside a charge of −2 isn't settled here either.", "As the Fermi level rises through the gap, the defect's charge seems to go from +1 to 0, then −2. (+1/0) lies 4.91 eV above the valence-band top and 2.86 eV below the conduction-band bottom. (0/−2) isn't settled, and came out 7.33 eV above the valence-band top and 0.43 eV below the conduction-band bottom. It takes more than one electron at once, but there the charge −1 lies 0.04 eV higher, so near that a negative U isn't shown.", "Counting from the valence-band top, the study from r²SCAN's energies, in the same gap, has (+1/0) at 5.19 eV; (0/−2) at 7.34 eV. Not all of that study's levels are settled.", "At a charge of +1, it has 6 F at 1.85 Å, where Sb had 6 F at 1.89 Å. At a charge of 0, with one unpaired electron and 89% of the atoms' spin on one W, it has 6 F at 1.90 to 1.93 Å, where Sb had 6 F at 1.89 Å. At a charge of −2, with one unpaired electron and 62% of the atoms' spin on one W, it has 6 F at 1.97 Å, where Sb had 6 F at 1.89 Å.", "HSE06 often makes so wide a gap too narrow, by a few tenths of an eV or, in the widest, by over 2 eV, so levels may lie further from one edge or both than is given, and one just inside the true gap may be missed.", "The remaining notes are on the crystal's structure and ground state.", "Learned potentials relaxed some other structures of this formula and put them higher, and DFT didn't calculate them, so one may still be lower."], "on_the_method": {"known_error": "Twenty donors' levels were 0.13 eV from measured ones on average, but the eight deeper than 0.1 eV were 0.3 off and the worst 1.2."}}, "run_times": {"this_property": ["Our DFT code, r²SCAN single point (8 atoms, 98 k-points): 5 s on 4 vCPUs (AMD EPYC).", "Our DFT code, HSE06 single point with band energies (8 atoms, 4×4×4 k-mesh, bands at 1 k-point): 11 s on 16 vCPUs (AMD EPYC).", "Our DFT code, r²SCAN single point with band energies (8 atoms, 6×6×6 k-mesh, bands at 4 k-points): 4 s on 4 vCPUs (AMD EPYC).", "Our DFT code, r²SCAN DFPT Γ-point phonons, permittivity and Born charges with their ground state (8 atoms, 98 k-points, further k-points of its own for the field's response): 11 s on 16 vCPUs (AMD EPYC).", "pydefect, finite-size charge corrections, 22 runs: 2 to 3 s each on 4 vCPUs, summing to 47 s.", "Its runs, timed or not, include those on the perfect crystal, and the semilocal search for the defect's structures."]}}